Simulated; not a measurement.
{"material": "amorphous Nb₀.₉Si₀.₁O₂.₄₅ on 4H-SiC", "family": "amorphous insulators on GaN and silicon carbide", "design": {"channel": "4H-SiC", "host": "Nb", "guest": "Si", "share": 0.1, "nitrogen": 0}, "what": "one periodic stack of amorphous Nb₀.₉Si₀.₁O₂.₄₅ and 4H-SiC(0001), with two interfaces", "formula": "Nb24C120H24O78Si123", "method": "Quenched from the melt with the learned potential PET-MAD, and partly relaxed in r²SCAN with the channel's inner planes held. The barriers use this stack's line-up, HSE06 edges for the channel, and dielectric-dependent PBE0 edges for the vibrating glass. The channel is two mirrored halves, whose backs are capped with hydrogen and face each other across a gap.", "check_against_measurements": {"summary": "Barriers for holes were compared with 18 photoemission values from three groups, mostly of simple oxides on GaN. A change of insulator within one group's values was 0.63 eV off, against 1.03 eV for predicting no change, but among the metal oxides alone it was hardly better than predicting no change. Barriers for electrons failed the same check (1.6 eV off, no better than no change), and oxynitrides, the interface's own dipole and the other properties are unchecked.", "properties": {"barrier for holes": {"bar": "missed, with an error in a change of 0.63 eV, where 0.5 was allowed and predicting no change gives 1.03", "least_change_taken_as_resolved": "0.65 eV"}}, "failed": {"barrier for electrons": "an error in a change of 1.63 eV, against a bar of 0.50 and 1.60 for predicting no change"}}, "known_limit": "Against 12 measured cases on GaN and SiC, ten of this method's conduction edges were within about 0.8 eV, as often high as low. MgO's was about 3 eV too low, and that of an oxide of Al and Ti 1.5 eV too high. So a change in the barrier for electrons between insulators was no better than predicting none.", "caveats": ["By our own rule, a cell is partly crystallised if its cations' strongest Bragg peak is over half a perfect crystal's. Glassy ones have 0.15 to 0.4 of it, and some lie between.", "The hybrid's gaps of these glasses can miss those of real films by about 2 eV either way. Silica's is 9.9 eV against a measured 8.9 (Afanas'ev and Stesmans, 2000), and MgO's barriers on GaN are 2.3 eV for holes and 0.1 for electrons, against a measured 1.2 and 2.8 (Supardan and colleagues, 2019)."], "quench_ps": 13.8, "partly_crystallised": false, "strongest_bragg_peak_of_the_cations": 0.301, "barriers_ev": {"electrons": -0.489, "holes": 2.572}, "r2scan_gap_at_one_k_point_ev": 1.791, "largest_force_left_ev_angstrom": 0.099, "structure_from_learned_potential": {"lattice_angstrom": [[9.228, 5.328, 0.0], [-9.228, 5.328, 0.0], [0.0, 0.0, 49.162]], "sites_fractional": [["Si", 0.0022, 0.5048, 0.5567], ["Si", 0.1705, 0.839, 0.5575], ["Si", 0.001, 0.0054, 0.5584], ["Si", 0.1688, 0.3335, 0.5586], ["Si", 0.3334, 0.6711, 0.5557], ["Si", 0.3335, 0.1706, 0.5572], ["Si", 0.501, 0.5084, 0.5583], ["Si", 0.6654, 0.8369, 0.5572], ["Si", 0.5015, 0.0053, 0.5576], ["Si", 0.6703, 0.3396, 0.5573], ["Si", 0.8318, 0.6691, 0.5565], ["Si", 0.8301, 0.1711, 0.5591], ["C", 0.1669, 0.6704, 0.5442], ["C", 0.3357, 0.0054, 0.5444], ["C", 0.1669, 0.1684, 0.5442], ["C", 0.3326, 0.502, 0.5448], ["C", 0.5003, 0.8383, 0.544], ["C", 0.5014, 0.3395, 0.5459], ["C", 0.6668, 0.6708, 0.5443], ["C", 0.8338, 0.0045, 0.5459], ["C", 0.6665, 0.1711, 0.5445], ["C", 0.8356, 0.5041, 0.5437], ["C", 0.0006, 0.8375, 0.5456], ["C", 0.0014, 0.3358, 0.546], ["Si", 0.1665, 0.6672, 0.506], ["Si", 0.3338, 0.001, 0.5062], ["Si", 0.1665, 0.1667, 0.5063], ["Si", 0.3331, 0.4998, 0.5064], ["Si", 0.5002, 0.8345, 0.506], ["Si", 0.5001, 0.3345, 0.5067], ["Si", 0.6664, 0.6671, 0.5062], ["Si", 0.8335, 0.001, 0.5069], ["Si", 0.6666, 0.1673, 0.5064], ["Si", 0.8337, 0.5004, 0.5059], ["Si", 0.0002, 0.8344, 0.5066], ["Si", 0.0001, 0.3334, 0.5069], ["C", 0.1667, 0.5, 0.4935], ["C", 0.3333, 0.8333, 0.4935], ["C", 0.1667, 1.0, 0.4935], ["C", 0.3333, 0.3333, 0.4935], ["C", 0.5, 0.6667, 0.4935], ["C", 0.5, 0.1667, 0.4935], ["C", 0.6667, 0.5, 0.4935], ["C", 0.8333, 0.8333, 0.4935], ["C", 0.6667, 1.0, 0.4935], ["C", 0.8333, 0.3333, 0.4935], ["C", 0.0, 0.6667, 0.4935], ["C", 0.0, 0.1667, 0.4935], ["Si", 0.1667, 0.5, 0.455], ["Si", 0.3333, 0.8333, 0.455], ["Si", 0.1667, 1.0, 0.455], ["Si", 0.3333, 0.3333, 0.455], ["Si", 0.5, 0.6667, 0.455], ["Si", 0.5, 0.1667, 0.455], ["Si", 0.6667, 0.5, 0.455], ["Si", 0.8333, 0.8333, 0.455], ["Si", 0.6667, 1.0, 0.455], ["Si", 0.8333, 0.3333, 0.455], ["Si", 0.0, 0.6667, 0.455], ["Si", 0.0, 0.1667, 0.455], ["C", 0.1667, 0.6667, 0.4422], ["C", 0.3333, 0.0, 0.4422], ["C", 0.1667, 0.1667, 0.4422], ["C", 0.3333, 0.5, 0.4422], ["C", 0.5, 0.8333, 0.4422], ["C", 0.5, 0.3333, 0.4422], ["C", 0.6667, 0.6667, 0.4422], ["C", 0.8333, 0.0, 0.4422], ["C", 0.6667, 0.1667, 0.4422], ["C", 0.8333, 0.5, 0.4422], ["C", 0.0, 0.8333, 0.4422], ["C", 0.0, 0.3333, 0.4422], ["Si", 0.1667, 0.6667, 0.4038], ["Si", 0.3333, 0.0, 0.4038], ["Si", 0.1667, 0.1667, 0.4038], ["Si", 0.3333, 0.5, 0.4038], ["Si", 0.5, 0.8333, 0.4038], ["Si", 0.5, 0.3333, 0.4038], ["Si", 0.6667, 0.6667, 0.4038], ["Si", 0.8333, 0.0, 0.4038], ["Si", 0.6667, 0.1667, 0.4038], ["Si", 0.8333, 0.5, 0.4038], ["Si", 0.0, 0.8333, 0.4038], ["Si", 0.0, 0.3333, 0.4038], ["C", 1.0, 0.5, 0.3911], ["C", 0.1667, 0.8333, 0.3911], ["C", 0.0, 0.0, 0.3911], ["C", 0.1667, 0.3333, 0.3911], ["C", 0.3333, 0.6667, 0.3911], ["C", 0.3333, 0.1667, 0.3911], ["C", 0.5, 0.5, 0.3911], ["C", 0.6667, 0.8333, 0.3911], ["C", 0.5, 1.0, 0.3911], ["C", 0.6667, 0.3333, 0.3911], ["C", 0.8333, 0.6667, 0.3911], ["C", 0.8333, 0.1667, 0.3911], ["Si", 1.0, 0.5, 0.3526], ["Si", 0.1667, 0.8333, 0.3526], ["Si", 0.0, 0.0, 0.3526], ["Si", 0.1667, 0.3333, 0.3526], ["Si", 0.3333, 0.6667, 0.3526], ["Si", 0.3333, 0.1667, 0.3526], ["Si", 0.5, 0.5, 0.3526], ["Si", 0.6667, 0.8333, 0.3526], ["Si", 0.5, 1.0, 0.3526], ["Si", 0.6667, 0.3333, 0.3526], ["Si", 0.8333, 0.6667, 0.3526], ["Si", 0.8333, 0.1667, 0.3526], ["C", 0.1667, 0.6667, 0.3397], ["C", 0.3333, 0.0, 0.3397], ["C", 0.1667, 0.1667, 0.3397], ["C", 0.3333, 0.5, 0.3397], ["C", 0.5, 0.8333, 0.3397], ["C", 0.5, 0.3333, 0.3397], ["C", 0.6667, 0.6667, 0.3397], ["C", 0.8333, 0.0, 0.3397], ["C", 0.6667, 0.1667, 0.3397], ["C", 0.8333, 0.5, 0.3397], ["C", 0.0, 0.8333, 0.3397], ["C", 0.0, 0.3333, 0.3397], ["H", 0.1667, 0.6667, 0.318], ["H", 0.3333, 0.0, 0.318], ["H", 0.1667, 0.1667, 0.318], ["H", 0.3333, 0.5, 0.318], ["H", 0.5, 0.8333, 0.318], ["H", 0.5, 0.3333, 0.318], ["H", 0.6667, 0.6667, 0.318], ["H", 0.8333, 0.0, 0.318], ["H", 0.6667, 0.1667, 0.318], ["H", 0.8333, 0.5, 0.318], ["H", 0.0, 0.8333, 0.318], ["H", 0.0, 0.3333, 0.318], ["Si", 0.9988, 0.4996, 0.0001], ["Si", 0.1678, 0.8365, 0.9984], ["Si", 0.0008, 0.0031, 0.9996], ["Si", 0.1645, 0.3318, 0.0001], ["Si", 0.3358, 0.6667, 0.999], ["Si", 0.3316, 0.1653, 0.999], ["Si", 0.5001, 0.5011, 0.9992], ["Si", 0.6686, 0.8345, 0.0025], ["Si", 0.5024, 0.0022, 0.0005], ["Si", 0.6701, 0.3355, 0.9999], ["Si", 0.8351, 0.6624, 0.9989], ["Si", 0.8319, 0.166, 0.0003], ["C", 0.1685, 0.668, 0.0112], ["C", 0.3345, 0.0005, 0.0125], ["C", 0.1674, 0.1675, 0.0131], ["C", 0.333, 0.4994, 0.0122], ["C", 0.5, 0.8334, 0.0132], ["C", 0.5004, 0.3339, 0.0113], ["C", 0.6687, 0.6658, 0.0124], ["C", 0.8342, 0.0013, 0.0133], ["C", 0.6677, 0.1685, 0.0131], ["C", 0.8344, 0.5002, 0.0139], ["C", 0.999, 0.8333, 0.0116], ["C", 0.9988, 0.333, 0.0128], ["Si", 0.1672, 0.6672, 0.0505], ["Si", 0.3332, 0.0, 0.0509], ["Si", 0.1669, 0.1668, 0.0511], ["Si", 0.3332, 0.4997, 0.0509], ["Si", 0.4994, 0.8332, 0.0514], ["Si", 0.4998, 0.3334, 0.0505], ["Si", 0.6674, 0.6661, 0.0511], ["Si", 0.8339, 0.0005, 0.0515], ["Si", 0.667, 0.1673, 0.0513], ["Si", 0.8335, 0.5002, 0.0515], ["Si", 0.9997, 0.8331, 0.0505], ["Si", 0.9996, 0.3332, 0.0512], ["C", 0.1667, 0.5, 0.0639], ["C", 0.3333, 0.8333, 0.0639], ["C", 0.1667, 1.0, 0.0639], ["C", 0.3333, 0.3333, 0.0639], ["C", 0.5, 0.6667, 0.0639], ["C", 0.5, 0.1667, 0.0639], ["C", 0.6667, 0.5, 0.0639], ["C", 0.8333, 0.8333, 0.0639], ["C", 0.6667, 1.0, 0.0639], ["C", 0.8333, 0.3333, 0.0639], ["C", 0.0, 0.6667, 0.0639], ["C", 0.0, 0.1667, 0.0639], ["Si", 0.1667, 0.5, 0.1024], ["Si", 0.3333, 0.8333, 0.1024], ["Si", 0.1667, 1.0, 0.1024], ["Si", 0.3333, 0.3333, 0.1024], ["Si", 0.5, 0.6667, 0.1024], ["Si", 0.5, 0.1667, 0.1024], ["Si", 0.6667, 0.5, 0.1024], ["Si", 0.8333, 0.8333, 0.1024], ["Si", 0.6667, 1.0, 0.1024], ["Si", 0.8333, 0.3333, 0.1024], ["Si", 0.0, 0.6667, 0.1024], ["Si", 0.0, 0.1667, 0.1024], ["C", 0.1667, 0.6667, 0.1153], ["C", 0.3333, 0.0, 0.1153], ["C", 0.1667, 0.1667, 0.1153], ["C", 0.3333, 0.5, 0.1153], ["C", 0.5, 0.8333, 0.1153], ["C", 0.5, 0.3333, 0.1153], ["C", 0.6667, 0.6667, 0.1153], ["C", 0.8333, 0.0, 0.1153], ["C", 0.6667, 0.1667, 0.1153], ["C", 0.8333, 0.5, 0.1153], ["C", 0.0, 0.8333, 0.1153], ["C", 0.0, 0.3333, 0.1153], ["Si", 0.1667, 0.6667, 0.1537], ["Si", 0.3333, 0.0, 0.1537], ["Si", 0.1667, 0.1667, 0.1537], ["Si", 0.3333, 0.5, 0.1537], ["Si", 0.5, 0.8333, 0.1537], ["Si", 0.5, 0.3333, 0.1537], ["Si", 0.6667, 0.6667, 0.1537], ["Si", 0.8333, 0.0, 0.1537], ["Si", 0.6667, 0.1667, 0.1537], ["Si", 0.8333, 0.5, 0.1537], ["Si", 0.0, 0.8333, 0.1537], ["Si", 0.0, 0.3333, 0.1537], ["C", 1.0, 0.5, 0.1663], ["C", 0.1667, 0.8333, 0.1663], ["C", 0.0, 0.0, 0.1663], ["C", 0.1667, 0.3333, 0.1663], ["C", 0.3333, 0.6667, 0.1663], ["C", 0.3333, 0.1667, 0.1663], ["C", 0.5, 0.5, 0.1663], ["C", 0.6667, 0.8333, 0.1663], ["C", 0.5, 1.0, 0.1663], ["C", 0.6667, 0.3333, 0.1663], ["C", 0.8333, 0.6667, 0.1663], ["C", 0.8333, 0.1667, 0.1663], ["Si", 1.0, 0.5, 0.2049], ["Si", 0.1667, 0.8333, 0.2049], ["Si", 0.0, 0.0, 0.2049], ["Si", 0.1667, 0.3333, 0.2049], ["Si", 0.3333, 0.6667, 0.2049], ["Si", 0.3333, 0.1667, 0.2049], ["Si", 0.5, 0.5, 0.2049], ["Si", 0.6667, 0.8333, 0.2049], ["Si", 0.5, 1.0, 0.2049], ["Si", 0.6667, 0.3333, 0.2049], ["Si", 0.8333, 0.6667, 0.2049], ["Si", 0.8333, 0.1667, 0.2049], ["C", 0.1667, 0.6667, 0.2177], ["C", 0.3333, 0.0, 0.2177], ["C", 0.1667, 0.1667, 0.2177], ["C", 0.3333, 0.5, 0.2177], ["C", 0.5, 0.8333, 0.2177], ["C", 0.5, 0.3333, 0.2177], ["C", 0.6667, 0.6667, 0.2177], ["C", 0.8333, 0.0, 0.2177], ["C", 0.6667, 0.1667, 0.2177], ["C", 0.8333, 0.5, 0.2177], ["C", 0.0, 0.8333, 0.2177], ["C", 0.0, 0.3333, 0.2177], ["H", 0.1667, 0.6667, 0.2395], ["H", 0.3333, 0.0, 0.2395], ["H", 0.1667, 0.1667, 0.2395], ["H", 0.3333, 0.5, 0.2395], ["H", 0.5, 0.8333, 0.2395], ["H", 0.5, 0.3333, 0.2395], ["H", 0.6667, 0.6667, 0.2395], ["H", 0.8333, 0.0, 0.2395], ["H", 0.6667, 0.1667, 0.2395], ["H", 0.8333, 0.5, 0.2395], ["H", 0.0, 0.8333, 0.2395], ["H", 0.0, 0.3333, 0.2395], ["O", 0.919, 0.6563, 0.6415], ["O", 0.341, 0.3688, 0.8059], ["Nb", 0.8985, 0.9649, 0.8002], ["Nb", 0.1716, 0.1541, 0.6147], ["O", 0.6884, 0.4243, 0.7044], ["Nb", 0.1126, 0.7554, 0.7489], ["O", 0.1449, 0.3232, 0.9669], ["O", 0.1232, 0.4557, 0.8036], ["O", 0.368, 0.5334, 0.6381], ["O", 0.9261, 0.1814, 0.7791], ["O", 0.9543, 0.5079, 0.6843], ["O", 0.3403, 0.8106, 0.6356], ["O", 0.5018, 0.5353, 0.5915], ["O", 0.8119, 0.1748, 0.5916], ["Si", 0.0489, 0.4856, 0.7069], ["O", 0.8419, 0.4671, 0.9204], ["O", 0.6443, 0.8229, 0.59], ["O", 0.9091, 0.7442, 0.6979], ["O", 0.0254, 0.0135, 0.7256], ["O", 0.1423, 0.6429, 0.7224], ["O", 0.0087, 0.6161, 0.8279], ["Nb", 0.6563, 0.0332, 0.939], ["O", 0.9934, 0.8589, 0.9206], ["Nb", 0.8442, 0.281, 0.7618], ["Nb", 0.8447, 0.8505, 0.9029], ["O", 0.6421, 0.64, 0.7238], ["O", 0.8414, 0.7311, 0.872], ["O", 0.7712, 0.9948, 0.8228], ["Nb", 0.8335, 0.5868, 0.6767], ["O", 0.7497, 0.8936, 0.7021], ["Nb", 0.5297, 0.6929, 0.9451], ["O", 0.3198, 0.1534, 0.9662], ["O", 0.6633, 0.6048, 0.6669], ["O", 0.821, 0.0029, 0.9253], ["O", 0.6893, 0.3557, 0.5904], ["Nb", 0.1868, 0.1179, 0.7467], ["Nb", 0.6131, 0.7435, 0.6775], ["O", 0.8044, 0.8818, 0.7649], ["O", 0.8267, 0.1532, 0.9667], ["O", 0.3112, 0.0054, 0.9156], ["O", 0.3255, 0.1686, 0.591], ["O", 0.1394, 0.1488, 0.922], ["Nb", 0.8409, 0.3253, 0.8924], ["Nb", 0.8431, 0.6104, 0.8449], ["O", 0.3776, 0.23, 0.7324], ["O", 0.6635, 0.1754, 0.7553], ["Nb", 0.6841, 0.1749, 0.6221], ["O", 0.5815, 0.4432, 0.7622], ["Nb", 0.1458, 0.2935, 0.7945], ["O", 0.1965, 0.0144, 0.6336], ["O", 0.5255, 0.8493, 0.9244], ["O", 0.6625, 0.6991, 0.9172], ["Nb", 0.0152, 0.1853, 0.9406], ["Nb", 0.5423, 0.4224, 0.7233], ["Nb", 0.8242, 0.8223, 0.7296], ["O", 0.0383, 0.1631, 0.8244], ["Si", 0.8368, 0.4888, 0.9526], ["O", 0.1857, 0.2584, 0.6481], ["Nb", 0.2914, 0.4287, 0.6704], ["O", 0.8132, 0.4567, 0.867], ["O", 0.9799, 0.4953, 0.967], ["O", 0.728, 0.1464, 0.8693], ["O", 0.4945, 0.1189, 0.6356], ["O", 0.6738, 0.5254, 0.8245], ["O", 0.1902, 0.8474, 0.59], ["O", 0.1954, 0.3014, 0.7569], ["O", 0.177, 0.3141, 0.5913], ["O", 0.426, 0.6451, 0.6871], ["O", 0.0052, 0.0218, 0.9668], ["Nb", 0.8772, 0.1283, 0.8532], ["O", 0.7751, 0.3758, 0.638], ["O", 0.6929, 0.3506, 0.9668], ["O", 0.1061, 0.0715, 0.7835], ["O", 0.1461, 0.4301, 0.6915], ["O", 0.3613, 0.6701, 0.9658], ["O", 0.525, 0.0133, 0.9675], ["O", 0.9703, 0.2998, 0.9175], ["O", 0.999, 0.5161, 0.5907], ["O", 0.931, 0.7275, 0.7492], ["O", 0.5042, 0.0127, 0.591], ["O", 0.1449, 0.6888, 0.782], ["Nb", 0.8568, 0.5252, 0.6117], ["Si", 0.0405, 0.5495, 0.801], ["O", 0.8218, 0.6531, 0.5897], ["O", 0.9048, 0.0073, 0.8758], ["O", 0.7454, 0.1015, 0.6458], ["O", 0.68, 0.1785, 0.9169], ["Nb", 0.4834, 0.6809, 0.6121], ["Nb", 0.1954, 0.0048, 0.9393], ["Nb", 0.5289, 0.3901, 0.799], ["O", 0.9498, 0.3668, 0.7292], ["O", 0.5084, 0.2231, 0.8038], ["O", 0.8874, 0.4456, 0.7854], ["O", 0.0134, 0.0215, 0.5922], ["Nb", 0.333, 0.9528, 0.6196], ["O", 0.602, 0.8014, 0.6426], ["O", 0.9824, 0.3259, 0.8657], ["O", 0.341, 0.6772, 0.5891], ["O", 0.5087, 0.5284, 0.9658], ["O", 0.898, 0.8157, 0.8167], ["O", 0.4094, 0.3935, 0.6925], ["O", 0.6638, 0.8342, 0.9684], ["O", 0.17, 0.8536, 0.9657], ["O", 0.8327, 0.6328, 0.9655], ["O", 0.2289, 0.9514, 0.7476]]}, "structure_after_r2scan": {"lattice_angstrom": [[9.228, 5.328, 0.0], [-9.228, 5.328, 0.0], [0.0, 0.0, 49.162]], "sites_fractional": [["Si", 0.0016, 0.5029, 0.5569], ["Si", 0.1702, 0.8369, 0.5575], ["Si", 0.9996, 0.0029, 0.558], ["Si", 0.1678, 0.3312, 0.5585], ["Si", 0.3328, 0.6685, 0.5561], ["Si", 0.3323, 0.168, 0.5571], ["Si", 0.5002, 0.5054, 0.5578], ["Si", 0.6641, 0.8345, 0.5573], ["Si", 0.5006, 0.0039, 0.5576], ["Si", 0.6695, 0.3379, 0.5572], ["Si", 0.832, 0.668, 0.5565], ["Si", 0.829, 0.1694, 0.5593], ["C", 0.1667, 0.6685, 0.5445], ["C", 0.3348, 0.0035, 0.5444], ["C", 0.166, 0.1665, 0.5442], ["C", 0.3321, 0.5001, 0.5448], ["C", 0.4994, 0.8365, 0.5444], ["C", 0.5005, 0.3372, 0.5459], ["C", 0.6667, 0.6692, 0.5444], ["C", 0.8322, 0.0027, 0.5461], ["C", 0.6658, 0.1697, 0.5446], ["C", 0.8351, 0.5028, 0.5439], ["C", 0.0004, 0.8357, 0.5456], ["C", 0.0005, 0.3341, 0.5462], ["Si", 0.1665, 0.6668, 0.5061], ["Si", 0.3337, 0.0007, 0.5062], ["Si", 0.1663, 0.1663, 0.5062], ["Si", 0.3328, 0.4994, 0.5064], ["Si", 0.5, 0.8342, 0.5062], ["Si", 0.5, 0.334, 0.5066], ["Si", 0.6664, 0.667, 0.5062], ["Si", 0.8331, 0.0006, 0.5069], ["Si", 0.6664, 0.167, 0.5064], ["Si", 0.8337, 0.5002, 0.5059], ["Si", 0.0002, 0.834, 0.5066], ["Si", 0.0, 0.3331, 0.5069], ["C", 0.1667, 0.5, 0.4935], ["C", 0.3333, 0.8333, 0.4935], ["C", 0.1667, 1.0, 0.4935], ["C", 0.3333, 0.3333, 0.4935], ["C", 0.5, 0.6667, 0.4935], ["C", 0.5, 0.1667, 0.4935], ["C", 0.6667, 0.5, 0.4935], ["C", 0.8333, 0.8333, 0.4935], ["C", 0.6667, 1.0, 0.4935], ["C", 0.8333, 0.3333, 0.4935], ["C", 0.0, 0.6667, 0.4935], ["C", 0.0, 0.1667, 0.4935], ["Si", 0.1667, 0.5, 0.455], ["Si", 0.3333, 0.8333, 0.455], ["Si", 0.1667, 1.0, 0.455], ["Si", 0.3333, 0.3333, 0.455], ["Si", 0.5, 0.6667, 0.455], ["Si", 0.5, 0.1667, 0.455], ["Si", 0.6667, 0.5, 0.455], ["Si", 0.8333, 0.8333, 0.455], ["Si", 0.6667, 1.0, 0.455], ["Si", 0.8333, 0.3333, 0.455], ["Si", 0.0, 0.6667, 0.455], ["Si", 0.0, 0.1667, 0.455], ["C", 0.1667, 0.6667, 0.4422], ["C", 0.3333, 0.0, 0.4422], ["C", 0.1667, 0.1667, 0.4422], ["C", 0.3333, 0.5, 0.4422], ["C", 0.5, 0.8333, 0.4422], ["C", 0.5, 0.3333, 0.4422], ["C", 0.6667, 0.6667, 0.4422], ["C", 0.8333, 0.0, 0.4422], ["C", 0.6667, 0.1667, 0.4422], ["C", 0.8333, 0.5, 0.4422], ["C", 0.0, 0.8333, 0.4422], ["C", 0.0, 0.3333, 0.4422], ["Si", 0.1667, 0.6667, 0.4038], ["Si", 0.3333, 0.0, 0.4038], ["Si", 0.1667, 0.1667, 0.4038], ["Si", 0.3333, 0.5, 0.4038], ["Si", 0.5, 0.8333, 0.4038], ["Si", 0.5, 0.3333, 0.4038], ["Si", 0.6667, 0.6667, 0.4038], ["Si", 0.8333, 0.0, 0.4038], ["Si", 0.6667, 0.1667, 0.4038], ["Si", 0.8333, 0.5, 0.4038], ["Si", 0.0, 0.8333, 0.4038], ["Si", 0.0, 0.3333, 0.4038], ["C", 1.0, 0.5, 0.3911], ["C", 0.1667, 0.8333, 0.3911], ["C", 0.0, 0.0, 0.3911], ["C", 0.1667, 0.3333, 0.3911], ["C", 0.3333, 0.6667, 0.3911], ["C", 0.3333, 0.1667, 0.3911], ["C", 0.5, 0.5, 0.3911], ["C", 0.6667, 0.8333, 0.3911], ["C", 0.5, 1.0, 0.3911], ["C", 0.6667, 0.3333, 0.3911], ["C", 0.8333, 0.6667, 0.3911], ["C", 0.8333, 0.1667, 0.3911], ["Si", 1.0, 0.5, 0.3526], ["Si", 0.1667, 0.8333, 0.3526], ["Si", 0.0, 0.0, 0.3526], ["Si", 0.1667, 0.3333, 0.3526], ["Si", 0.3333, 0.6667, 0.3526], ["Si", 0.3333, 0.1667, 0.3526], ["Si", 0.5, 0.5, 0.3526], ["Si", 0.6667, 0.8333, 0.3526], ["Si", 0.5, 1.0, 0.3526], ["Si", 0.6667, 0.3333, 0.3526], ["Si", 0.8333, 0.6667, 0.3526], ["Si", 0.8333, 0.1667, 0.3526], ["C", 0.1667, 0.6667, 0.3397], ["C", 0.3333, 0.0, 0.3397], ["C", 0.1667, 0.1667, 0.3397], ["C", 0.3333, 0.5, 0.3397], ["C", 0.5, 0.8333, 0.3397], ["C", 0.5, 0.3333, 0.3397], ["C", 0.6667, 0.6667, 0.3397], ["C", 0.8333, 0.0, 0.3397], ["C", 0.6667, 0.1667, 0.3397], ["C", 0.8333, 0.5, 0.3397], ["C", 0.0, 0.8333, 0.3397], ["C", 0.0, 0.3333, 0.3397], ["H", 0.1667, 0.6667, 0.318], ["H", 0.3333, 0.0, 0.318], ["H", 0.1667, 0.1667, 0.318], ["H", 0.3333, 0.5, 0.318], ["H", 0.5, 0.8333, 0.318], ["H", 0.5, 0.3333, 0.318], ["H", 0.6667, 0.6667, 0.318], ["H", 0.8333, 0.0, 0.318], ["H", 0.6667, 0.1667, 0.318], ["H", 0.8333, 0.5, 0.318], ["H", 0.0, 0.8333, 0.318], ["H", 0.0, 0.3333, 0.318], ["Si", 0.9979, 0.4965, 0.0002], ["Si", 0.1669, 0.8332, 0.9988], ["Si", 0.9999, 0.9994, 1.0], ["Si", 0.1632, 0.3285, 0.0001], ["Si", 0.3341, 0.6637, 0.9994], ["Si", 0.3311, 0.1625, 0.9991], ["Si", 0.4993, 0.498, 0.9997], ["Si", 0.6668, 0.831, 0.0023], ["Si", 0.5017, 0.9989, 0.0007], ["Si", 0.669, 0.3323, 0.0001], ["Si", 0.8343, 0.6588, 0.9987], ["Si", 0.8312, 0.1626, 0.0004], ["C", 0.1672, 0.6651, 0.0113], ["C", 0.334, 0.9979, 0.0124], ["C", 0.1668, 0.1648, 0.013], ["C", 0.3315, 0.4962, 0.0122], ["C", 0.499, 0.8306, 0.0132], ["C", 0.4995, 0.331, 0.0114], ["C", 0.6685, 0.6636, 0.0122], ["C", 0.8329, 0.9978, 0.0132], ["C", 0.6669, 0.1657, 0.013], ["C", 0.8335, 0.4974, 0.0139], ["C", 0.9982, 0.8302, 0.0116], ["C", 0.9981, 0.3303, 0.0127], ["Si", 0.1669, 0.6666, 0.0506], ["Si", 0.3332, 0.9996, 0.0509], ["Si", 0.1669, 0.1664, 0.0511], ["Si", 0.3327, 0.499, 0.0509], ["Si", 0.4992, 0.8327, 0.0514], ["Si", 0.4996, 0.3328, 0.0506], ["Si", 0.6675, 0.6659, 0.051], ["Si", 0.8334, 0.9997, 0.0515], ["Si", 0.667, 0.1669, 0.0513], ["Si", 0.8334, 0.4997, 0.0515], ["Si", 0.9993, 0.8324, 0.0506], ["Si", 0.9992, 0.3326, 0.0511], ["C", 0.1667, 0.5, 0.0639], ["C", 0.3333, 0.8333, 0.0639], ["C", 0.1667, 1.0, 0.0639], ["C", 0.3333, 0.3333, 0.0639], ["C", 0.5, 0.6667, 0.0639], ["C", 0.5, 0.1667, 0.0639], ["C", 0.6667, 0.5, 0.0639], ["C", 0.8333, 0.8333, 0.0639], ["C", 0.6667, 1.0, 0.0639], ["C", 0.8333, 0.3333, 0.0639], ["C", 0.0, 0.6667, 0.0639], ["C", 0.0, 0.1667, 0.0639], ["Si", 0.1667, 0.5, 0.1024], ["Si", 0.3333, 0.8333, 0.1024], ["Si", 0.1667, 1.0, 0.1024], ["Si", 0.3333, 0.3333, 0.1024], ["Si", 0.5, 0.6667, 0.1024], ["Si", 0.5, 0.1667, 0.1024], ["Si", 0.6667, 0.5, 0.1024], ["Si", 0.8333, 0.8333, 0.1024], ["Si", 0.6667, 1.0, 0.1024], ["Si", 0.8333, 0.3333, 0.1024], ["Si", 0.0, 0.6667, 0.1024], ["Si", 0.0, 0.1667, 0.1024], ["C", 0.1667, 0.6667, 0.1153], ["C", 0.3333, 0.0, 0.1153], ["C", 0.1667, 0.1667, 0.1153], ["C", 0.3333, 0.5, 0.1153], ["C", 0.5, 0.8333, 0.1153], ["C", 0.5, 0.3333, 0.1153], ["C", 0.6667, 0.6667, 0.1153], ["C", 0.8333, 0.0, 0.1153], ["C", 0.6667, 0.1667, 0.1153], ["C", 0.8333, 0.5, 0.1153], ["C", 0.0, 0.8333, 0.1153], ["C", 0.0, 0.3333, 0.1153], ["Si", 0.1667, 0.6667, 0.1537], ["Si", 0.3333, 0.0, 0.1537], ["Si", 0.1667, 0.1667, 0.1537], ["Si", 0.3333, 0.5, 0.1537], ["Si", 0.5, 0.8333, 0.1537], ["Si", 0.5, 0.3333, 0.1537], ["Si", 0.6667, 0.6667, 0.1537], ["Si", 0.8333, 0.0, 0.1537], ["Si", 0.6667, 0.1667, 0.1537], ["Si", 0.8333, 0.5, 0.1537], ["Si", 0.0, 0.8333, 0.1537], ["Si", 0.0, 0.3333, 0.1537], ["C", 1.0, 0.5, 0.1663], ["C", 0.1667, 0.8333, 0.1663], ["C", 0.0, 0.0, 0.1663], ["C", 0.1667, 0.3333, 0.1663], ["C", 0.3333, 0.6667, 0.1663], ["C", 0.3333, 0.1667, 0.1663], ["C", 0.5, 0.5, 0.1663], ["C", 0.6667, 0.8333, 0.1663], ["C", 0.5, 1.0, 0.1663], ["C", 0.6667, 0.3333, 0.1663], ["C", 0.8333, 0.6667, 0.1663], ["C", 0.8333, 0.1667, 0.1663], ["Si", 1.0, 0.5, 0.2049], ["Si", 0.1667, 0.8333, 0.2049], ["Si", 0.0, 0.0, 0.2049], ["Si", 0.1667, 0.3333, 0.2049], ["Si", 0.3333, 0.6667, 0.2049], ["Si", 0.3333, 0.1667, 0.2049], ["Si", 0.5, 0.5, 0.2049], ["Si", 0.6667, 0.8333, 0.2049], ["Si", 0.5, 1.0, 0.2049], ["Si", 0.6667, 0.3333, 0.2049], ["Si", 0.8333, 0.6667, 0.2049], ["Si", 0.8333, 0.1667, 0.2049], ["C", 0.1667, 0.6667, 0.2177], ["C", 0.3333, 0.0, 0.2177], ["C", 0.1667, 0.1667, 0.2177], ["C", 0.3333, 0.5, 0.2177], ["C", 0.5, 0.8333, 0.2177], ["C", 0.5, 0.3333, 0.2177], ["C", 0.6667, 0.6667, 0.2177], ["C", 0.8333, 0.0, 0.2177], ["C", 0.6667, 0.1667, 0.2177], ["C", 0.8333, 0.5, 0.2177], ["C", 0.0, 0.8333, 0.2177], ["C", 0.0, 0.3333, 0.2177], ["H", 0.1667, 0.6667, 0.2395], ["H", 0.3333, 0.0, 0.2395], ["H", 0.1667, 0.1667, 0.2395], ["H", 0.3333, 0.5, 0.2395], ["H", 0.5, 0.8333, 0.2395], ["H", 0.5, 0.3333, 0.2395], ["H", 0.6667, 0.6667, 0.2395], ["H", 0.8333, 0.0, 0.2395], ["H", 0.6667, 0.1667, 0.2395], ["H", 0.8333, 0.5, 0.2395], ["H", 0.0, 0.8333, 0.2395], ["H", 0.0, 0.3333, 0.2395], ["O", 0.9196, 0.6414, 0.6429], ["O", 0.3305, 0.3133, 0.8088], ["Nb", 0.8846, 0.9251, 0.8015], ["Nb", 0.1672, 0.1474, 0.6138], ["O", 0.6628, 0.3743, 0.7039], ["Nb", 0.1044, 0.7127, 0.7513], ["O", 0.1431, 0.3158, 0.9668], ["O", 0.1063, 0.4039, 0.8066], ["O", 0.3736, 0.5269, 0.6394], ["O", 0.9195, 0.1374, 0.7794], ["O", 0.9366, 0.4612, 0.6856], ["O", 0.34, 0.8107, 0.6361], ["O", 0.5018, 0.5281, 0.5914], ["O", 0.8105, 0.174, 0.5919], ["Si", 0.0425, 0.4576, 0.7082], ["O", 0.8402, 0.4544, 0.9206], ["O", 0.6412, 0.8173, 0.5903], ["O", 0.882, 0.6831, 0.6995], ["O", 0.0175, 0.9632, 0.7276], ["O", 0.1377, 0.62, 0.7216], ["O", 0.9954, 0.576, 0.8293], ["Nb", 0.6538, 0.0172, 0.9398], ["O", 0.9928, 0.8492, 0.9215], ["Nb", 0.8382, 0.239, 0.763], ["Nb", 0.8395, 0.8303, 0.9039], ["O", 0.6294, 0.5902, 0.7282], ["O", 0.8366, 0.7023, 0.8738], ["O", 0.756, 0.9607, 0.8226], ["Nb", 0.8163, 0.5366, 0.675], ["O", 0.7445, 0.8463, 0.7035], ["Nb", 0.5198, 0.6803, 0.9453], ["O", 0.3208, 0.149, 0.9661], ["O", 0.649, 0.5654, 0.6663], ["O", 0.8209, 0.9902, 0.9258], ["O", 0.6889, 0.3547, 0.5906], ["Nb", 0.1754, 0.0687, 0.7483], ["Nb", 0.6123, 0.7137, 0.6765], ["O", 0.7943, 0.8348, 0.7664], ["O", 0.8261, 0.146, 0.9667], ["O", 0.3131, 0.9972, 0.9165], ["O", 0.323, 0.1632, 0.5909], ["O", 0.1395, 0.1418, 0.922], ["Nb", 0.8307, 0.3033, 0.8936], ["Nb", 0.8337, 0.5837, 0.8458], ["O", 0.3583, 0.1737, 0.7307], ["O", 0.6605, 0.1282, 0.7547], ["Nb", 0.677, 0.1707, 0.6216], ["O", 0.5568, 0.3784, 0.7636], ["Nb", 0.1375, 0.246, 0.797], ["O", 0.191, 0.0084, 0.6332], ["O", 0.5226, 0.8385, 0.924], ["O", 0.6571, 0.6861, 0.9182], ["Nb", 0.0138, 0.1742, 0.9411], ["Nb", 0.5209, 0.3688, 0.724], ["Nb", 0.8062, 0.7646, 0.7314], ["O", 0.0229, 0.1183, 0.8259], ["Si", 0.8355, 0.4817, 0.9528], ["O", 0.1859, 0.2508, 0.6481], ["Nb", 0.2908, 0.4141, 0.6709], ["O", 0.7968, 0.4256, 0.8677], ["O", 0.9791, 0.4902, 0.9671], ["O", 0.7106, 0.1122, 0.8712], ["O", 0.4891, 0.1193, 0.6354], ["O", 0.6632, 0.493, 0.8255], ["O", 0.1896, 0.8428, 0.59], ["O", 0.1916, 0.2546, 0.7593], ["O", 0.1753, 0.3098, 0.5914], ["O", 0.4286, 0.6243, 0.6884], ["O", 0.0042, 0.0154, 0.967], ["Nb", 0.8537, 0.0952, 0.8535], ["O", 0.7636, 0.3734, 0.639], ["O", 0.6912, 0.3456, 0.9669], ["O", 0.0916, 0.0268, 0.7859], ["O", 0.1439, 0.4082, 0.6926], ["O", 0.3581, 0.6651, 0.9661], ["O", 0.524, 0.0054, 0.9675], ["O", 0.9676, 0.2872, 0.9171], ["O", 0.9973, 0.5126, 0.591], ["O", 0.9206, 0.6779, 0.7511], ["O", 0.5027, 0.0116, 0.5912], ["O", 0.1245, 0.6266, 0.7827], ["Nb", 0.8546, 0.5231, 0.6112], ["Si", 0.0216, 0.4962, 0.8038], ["O", 0.8235, 0.6537, 0.5901], ["O", 0.8887, 0.9766, 0.8757], ["O", 0.7337, 0.0947, 0.6455], ["O", 0.6748, 0.1649, 0.918], ["Nb", 0.4838, 0.671, 0.6118], ["Nb", 0.1964, 0.9984, 0.9399], ["Nb", 0.522, 0.3445, 0.8012], ["O", 0.9553, 0.3479, 0.7327], ["O", 0.5166, 0.1857, 0.8081], ["O", 0.8651, 0.3871, 0.7896], ["O", 0.0093, 0.0146, 0.5918], ["Nb", 0.3297, 0.9497, 0.6196], ["O", 0.6081, 0.787, 0.643], ["O", 0.9626, 0.2934, 0.8647], ["O", 0.34, 0.6689, 0.5897], ["O", 0.507, 0.5228, 0.9663], ["O", 0.8841, 0.7771, 0.8191], ["O", 0.3944, 0.3645, 0.6947], ["O", 0.6579, 0.828, 0.9679], ["O", 0.1704, 0.8479, 0.9659], ["O", 0.8323, 0.6269, 0.9653], ["O", 0.2216, 0.9089, 0.7539]]}, "definitions": "The barrier for holes is the channel's valence edge less the insulator's, and that for electrons is the insulator's conduction edge less the channel's. By our own rule, the glass's valence edge passes over one filled level for every 20 anions, which in oxides usually puts it 0.2 to 0.7 eV under the highest, and with nitrogen can put it further. Its conduction edge passes over up to as many empty levels that are spread over fewer than ten atoms.", "run_times": ["r²SCAN and HSE06 on the channel's crystal (8 atoms): 8 s on 16 vCPUs (Intel Xeon).", "melt, quench and vibrations of the glass with PET-MAD, 6 runs (100 atoms): 766 to 1,734 s each on 4 vCPUs (AMD EPYC, Intel Xeon).", "r²SCAN relaxation of the glass in the DFT code, 6 runs (100 atoms): 225 to 1,044 s each on 16 vCPUs (AMD EPYC, Intel Xeon).", "levels of the glass in the DFT code, once with HSE06 and twice with dielectric-dependent PBE0, 6 runs (100 atoms): 267 to 774 s each on 16 vCPUs (AMD EPYC, Intel Xeon).", "melt and quench of the insulator on the channel with PET-MAD, 10 runs (273 atoms): 707 to 6,303 s each on 16 vCPUs (AMD EPYC, Intel Xeon).", "r²SCAN relaxation of the stack in the DFT code, 10 runs (369 atoms): 244 to 943 s each on 16 vCPUs (AMD EPYC, Intel Xeon)."]}